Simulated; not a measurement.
{"formula": "AgMgCo2F8", "space_group": "Amm2", "property": "effective masses", "method": {"name": "r²SCAN+U without spin–orbit coupling or phonons, as the bare bands' conductivity masses, averaged over each edge's carriers at 300 K", "program": "The DFT code and BoltzTraP2 26.3.1"}, "notes": ["A carrier's mass is the harmonic mean over directions.", "The distance to the next band is the least at one k-point, among the states within 0.1 eV of the edge.", "The moments are held in their order, which a real crystal may have lost at 300 K. Another order, even of nearly the same energy, can halve or double a heavy mass.", "Values are capped at 50 mₑ. A heavier mass is only rough, and the interpolation's noise can make it far too light.", "These masses can depend strongly on the U, and with the same U two codes differed by a quarter in one of our tests. Real carriers in such a crystal may hop as small polarons, which are left out.", "The remaining notes are on the crystal's structure and ground state.", "r²SCAN+U can choose the wrong magnetic order, or give one to a crystal that really has none.", "With a U, an order of the d orbitals can distort a crystal far more than it really does."], "caution": "Some of these results are doubtful; see the notes after them.", "structure": {"cell": {"a": 6.513, "b": 6.692, "c": 6.7}, "sites": [["Ag", "2a", 0, 0, 0], ["Mg", "2b", 0.5, 0, 0.0021], ["Co", "4c", 0.2604, 0, 0.5017], ["F", "4c", 0.2803, 0, 0.2069], ["F", "4c", 0.2802, 0, 0.7969], ["F", "4d", 0, 0.1843, 0.5061], ["F", "4e", 0.5, 0.201, 0.5]], "relaxed_in": "r²SCAN+U (U = 2.3 eV on Co)", "starting_structure": "a calculated one from the Alexandria database"}, "values": {"electron_mass_mₑ": 14, "electron_masses_by_direction_mₑ": {"along b": 9.0, "along a": 12, "along c": "over 50"}, "electron_density_of_states_mass_mₑ": 9.9, "effective_density_of_conduction_states_at_300_K_per_cm3": 7.8e+20, "distance_to_the_next_conduction_band_of_its_spin_eV": 3.03, "hole_mass_mₑ": 3.4, "hole_masses_by_direction_mₑ": {"along b": 1.3, "along c": 16, "along a": 28}, "hole_density_of_states_mass_mₑ": 6.4, "effective_density_of_valence_states_at_300_K_per_cm3": 4e+20, "distance_to_the_next_valence_band_of_its_spin_eV": 0.06}, "ground_state": {"method": "r²SCAN+U", "program": "dft", "energy_above_hull_meV_per_atom": 43, "magnetic_order": "antiferromagnetic"}, "notes_on_the_results": {"notes": ["Electrons: 8.97 mₑ along b, 12.4 along a and 53 along c, with a harmonic mean of 14.2. Their density-of-states mass, with all bands and valleys, is 9.89 mₑ. At the edge's own wavevector, the next band of its spin lies 3.17 eV higher. Among the states within 0.1 eV of the edge, that vertical distance falls to about 3.03 eV.", "HSE06 puts a band edge in another valley, so the masses may differ from these.", "The gap of these bands, 0.46 eV, is well under HSE06's, 0.88, but HSE06 can overstate the gaps of such compounds, so either may be the nearer.", "The real crystal may be a metal, without these band edges.", "The magnetic cell is twice as large as the crystal's primitive cell. That folds the bands, so the next band can be the same one, brought from another wavevector.", "The remaining notes are on the crystal's structure and ground state.", "The crystal's structure is within 0.1 Å of space group Cmmm.", "The crystal's relaxation began in space group Cmmm with 12 atoms in the primitive cell, and didn't keep that symmetry.", "The crystal has moments on Ag, which has no U, and in our tests on such compounds the gap in r²SCAN+U was typically a third of HSE06's."], "on_the_method": {"known_error": "We have no test on magnets or on bands as narrow as its electrons' and holes', whose masses depend strongly on the functional and the U, and whose real carriers often hop as small polarons."}}, "run_times": {"this_property": ["r²SCAN+U single point with band energies, 5 runs (24 atoms, 384 k-points, spin-polarised): from 48 s (bands at 40 k-points) to 2.5 min (bands at 320 k-points) on 16 vCPUs (AMD EPYC), summing to 8.7 min.", "BoltzTraP2, band interpolation and Boltzmann transport (24 atoms, 12 bands, 468 irreducible k-points): 8 s on 4 vCPUs (AMD EPYC).", "Together these used 2.3 vCPU-hours."]}}